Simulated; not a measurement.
{"formula": "FeGe2", "space_group": "Fm-3m", "property": "altermagnetism and spin splitting", "method": {"name": "r²SCAN", "program": "dft", "known_error": "Its classing of a given order agreed with a second analysis for all 137 antiferromagnets in our tests, so it is as sure as the calculated order and structure."}, "notes": ["The remaining notes are on the crystal's structure and ground state.", "r²SCAN puts the magnetic metals Cr, Fe and Co too low in energy beside many of their compounds, so one that has been made can seem unstable, most of all where that element is among its competing phases.", "r²SCAN can give a metal moments that are too large, or that the real one lacks, and can choose the wrong order."], "caution": "The crystal's structure or ground state is in some doubt; see the notes after the results.", "structure": {"cell": {"a": 5.78}, "sites": [["Fe", "4a", 0, 0, 0], ["Ge", "8c", 0.25, 0.25, 0.25]], "relaxed_in": "r²SCAN", "starting_structure": "a guess, made by putting other elements into a known structure and scaling its cell"}, "values": {"is_altermagnet": false, "largest_spin_moment_within_a_sphere_μB": 2.26}, "measured": ["Measured on FeGe2 (I4/mcm): ordered moment 1 μB (for Fe, 4.2 K, approximate).", "Measured on FeGe2 (I4/mcm): ordered moment 1.2 μB (for Fe)."], "ground_state": {"method": "r²SCAN", "program": "dft", "energy_above_hull_meV_per_atom": 244, "magnetic_order": "antiferromagnetic"}, "notes_on_the_results": {"notes": ["In the calculated order, spins are opposed in 2/3 of the Fe–Fe pairs at 4.09 Å and in none at 5.78 Å. The real crystal's pattern can be another.", "It isn't an altermagnet, since a translation takes one spin's atoms to the other's, which makes the two spins' bands the same at every k-point. None of the orders that were searched is one.", "The remaining notes are on the crystal's structure and ground state.", "Another structure of this formula, one from the Materials Project in space group I4/mcm, lies 115 meV per atom below the crystal.", "In its magnetic order, a distortion strains the crystal by up to 0.8%, which is averaged out in the structure that is given."]}}